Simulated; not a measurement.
{"material": "amorphous B₀.₉Al₀.₁O₁.₅ on monolayer MoS₂", "family": "amorphous insulators on monolayer channels", "design": {"channel": "MoS2", "host": "B", "guest": "Al", "share": 0.1, "nitrogen": 0}, "what": "one periodic stack of amorphous B₀.₉Al₀.₁O₁.₅ and monolayer MoS₂, with two interfaces", "formula": "Al6Mo12B52H8O91S24", "method": "A stack is periodic, with one perfect trigonal prismatic sheet of 12 formula units between the two faces of a film of the insulator. The film was melted and quenched alone by the learned potential PET-MAD, with every mass set to 25 u, and four hydrogens on each face, which extra anions balance (two H₂O in an oxide). Restraints kept it within 21 Å, the anions apart, and each hydrogen on an anion near its face. That potential, with D3's dispersion, laid the sheet on the film and set the stack's height. Then r²SCAN+rVV10 relaxed its atoms for up to about eight steps at Γ, and r²SCAN at one other k-point lined up the sheet and the film's middle by the potentials at their atoms. The insulator's edges are medians over 6 cells of the glass alone, which PET-MAD quenched and r²SCAN relaxed. They are from PBE0 with 1/ε∞ of exact exchange, in one snapshot of PET-MAD's zero-point and 300 K vibrations. The sheet is cut from the 2H crystal, as r²SCAN+rVV10 relaxes that. Its edges are the free sheet's in HSE06, each moved as spin–orbit coupling moves r²SCAN's. The code is our DFT code, but for the crystal, the spin–orbit shifts and the glass's ε∞, which are VASP's.", "check_against_measurements": {"summary": "This method failed its check, against 20 barriers for holes by photoemission on MoS₂ and WS₂ of one or more layers. A change of insulator was 1.31 eV off (root mean square), where 0.5 was allowed and predicting no change gives 1.28. The values were 1.0 eV off, and the worst, one each of TiO₂ and ZnO, 2.5 eV. Three changes of channel on silica were 0.95 eV off, against 0.57. Six conduction edges by internal photoemission were from 0.4 eV too low to 1.4 eV too high. These figures are from before hydrogen was tethered to the anions in the melt. The channel's gap, which the barrier for electrons subtracts, is unchecked, as are the density, the permittivity and the bonds.", "properties": {}}, "caveats": ["The barriers rest on the dipoles of the film's faces, which the potential and the assumed amount of hydrogen set, and the standard errors leave that out. The potential feels no long-range field, and nothing keeps a film unpolarised. So a stack's barriers are for the film's middle, between faces whose own can differ by 2 eV. An insulator that is grown on a sheet may meet it quite differently, and its screening of the sheet's gap isn't included.", "A stack has a gap if r²SCAN gives it over 0.3 eV at its one k-point. The others are averaged in, and the mean is unsound if they are the majority.", "By our own rule, a cell is partly crystallised if its cations' strongest Bragg peak is over half a perfect crystal's. Glassy ones have 0.15 to 0.4 of it, and some lie between.", "The hybrid's gaps of these glasses can miss those of real films by about 2 eV either way. Silica's is 9.9 eV against a measured 8.9 (Afanas'ev and Stesmans, 2000).", "The quick quench leaves defects in some films, such as molecules of water, or silicon with under four anions."], "this_stack": {"electron_barrier_ev": 2.881, "hole_barrier_ev": 5.063, "r2scan_gap_at_one_k_point_ev": 2.139}, "mean_of_all_stacks": {"electron_barrier_ev": 3.479, "hole_barrier_ev": 4.465, "percent_with_a_gap": 100.0}, "partly_crystallised": false, "strongest_bragg_peak_of_the_cations": 0.15, "closest_pair_across_without_hydrogen": {"atoms": "S–O", "angstrom": 3.11}, "hydrogens_on_no_anion": 0, "oxygens_with_two_or_more_hydrogens": 1, "quench_ps": 14.7, "structure_from_learned_potential": {"lattice_angstrom": [[11.0, 0.0, 0.0], [-5.5, 9.526, 0.0], [0.0, 0.0, 26.259]], "sites_fractional": [["Mo", 0.166, 0.6698, 0.0596], ["S", 0.834, 0.3385, 0.001], ["S", 0.8343, 0.3383, 0.1195], ["Mo", 0.3329, 0.004, 0.0604], ["S", 0.9997, 0.6711, 0.0009], ["S", 0.0008, 0.6712, 0.1193], ["Mo", 0.1678, 0.1715, 0.0602], ["S", 0.8347, 0.8376, 0.001], ["S", 0.8338, 0.8379, 0.1194], ["Mo", 0.3338, 0.5042, 0.0597], ["S", 0.0017, 0.1719, 0.0009], ["S", 0.0013, 0.172, 0.1193], ["Mo", 0.4998, 0.8363, 0.0594], ["S", 0.1667, 0.5036, 0.0005], ["S", 0.1673, 0.505, 0.119], ["Mo", 0.5009, 0.3391, 0.0603], ["S", 0.1672, 0.0049, 0.0013], ["S", 0.1671, 0.0049, 0.1195], ["Mo", 0.667, 0.6705, 0.0601], ["S", 0.3342, 0.3374, 0.0008], ["S", 0.3343, 0.3386, 0.1191], ["Mo", 0.835, 0.0048, 0.06], ["S", 0.5008, 0.6701, 0.0004], ["S", 0.5004, 0.6711, 0.1191], ["Mo", 0.6677, 0.172, 0.0601], ["S", 0.3329, 0.8375, 0.0005], ["S", 0.3326, 0.8356, 0.1186], ["Mo", 0.8335, 0.5046, 0.0602], ["S", 0.4996, 0.1715, 0.0019], ["S", 0.5011, 0.1723, 0.1192], ["Mo", 0.001, 0.8379, 0.0604], ["S", 0.667, 0.5043, 0.0009], ["S", 0.6677, 0.5056, 0.1197], ["Mo", 0.001, 0.3381, 0.0601], ["S", 0.6678, 0.0051, 0.0007], ["S", 0.6667, 0.0039, 0.1185], ["O", 0.4612, 0.9217, 0.4528], ["O", 0.3646, 0.685, 0.8105], ["B", 0.222, 0.5994, 0.8009], ["O", 0.7232, 0.3416, 0.4786], ["O", 0.8667, 0.6225, 0.3156], ["B", 0.586, 0.9939, 0.4254], ["O", 0.4407, 0.5393, 0.8508], ["B", 0.1723, 0.8427, 0.4819], ["O", 0.7925, 0.5903, 0.7487], ["B", 0.2149, 0.4021, 0.5604], ["O", 0.8483, 0.2428, 0.6], ["Al", 0.9018, 0.1283, 0.7354], ["B", 0.6281, 0.6473, 0.286], ["O", 0.3619, 0.6012, 0.6331], ["B", 0.3615, 0.5678, 0.39], ["O", 0.8406, 0.8913, 0.8606], ["O", 0.9789, 0.4869, 0.3067], ["B", 0.2334, 0.493, 0.4733], ["B", 0.5273, 0.7635, 0.536], ["O", 0.4819, 0.3213, 0.4189], ["O", 0.0389, 0.6361, 0.5853], ["O", 0.3104, 0.23, 0.4906], ["O", 0.5038, 0.827, 0.3084], ["O", 0.5855, 0.8709, 0.6689], ["B", 0.5721, 0.228, 0.7496], ["O", 0.7002, 0.7373, 0.3251], ["B", 0.0616, 0.7608, 0.5707], ["O", 0.3213, 0.8362, 0.6522], ["B", 0.6467, 0.4172, 0.6181], ["B", 0.2431, 0.0363, 0.8495], ["O", 0.9975, 0.0534, 0.7638], ["O", 0.3785, 0.0768, 0.6541], ["O", 0.0916, 0.876, 0.5966], ["B", 0.7354, 0.8176, 0.8247], ["O", 0.7276, 0.7668, 0.6535], ["O", 0.3341, 0.5116, 0.4393], ["B", 0.3146, 0.9431, 0.6733], ["B", 0.7795, 0.1425, 0.2454], ["B", 0.7362, 0.2604, 0.609], ["B", 0.077, 0.3339, 0.8025], ["O", 0.2387, 0.1807, 0.715], ["B", 0.0882, 0.1215, 0.8032], ["O", 0.613, 0.9445, 0.383], ["B", 0.4235, 0.9924, 0.4862], ["O", 0.6412, 0.1607, 0.7338], ["O", 0.4031, 0.001, 0.2235], ["O", 0.9997, 0.8045, 0.7589], ["O", 0.6443, 0.567, 0.4231], ["B", 0.4575, 0.239, 0.8814], ["O", 0.5149, 0.1312, 0.4978], ["O", 0.5486, 0.6789, 0.2533], ["B", 0.7135, 0.4845, 0.3046], ["O", 0.6007, 0.7796, 0.8354], ["O", 0.5514, 0.1926, 0.889], ["O", 0.6361, 0.5307, 0.2755], ["O", 0.0794, 0.6862, 0.3602], ["O", 0.0491, 0.7679, 0.514], ["B", 0.0788, 0.9842, 0.2617], ["O", 0.1095, 0.9101, 0.8821], ["O", 0.1648, 0.8265, 0.4322], ["Al", 0.4347, 0.7817, 0.6334], ["O", 0.8934, 0.3777, 0.4148], ["B", 0.3634, 0.3288, 0.5293], ["O", 0.5138, 0.3049, 0.6237], ["O", 0.2921, 0.9262, 0.5079], ["B", 0.0631, 0.7741, 0.3936], ["O", 0.8736, 0.2703, 0.2652], ["O", 0.9875, 0.2962, 0.7634], ["O", 0.1473, 0.2567, 0.3155], ["B", 0.1701, 0.3609, 0.3479], ["B", 0.9086, 0.6556, 0.4957], ["Al", 0.1248, 0.0013, 0.735], ["O", 0.9182, 0.5675, 0.4628], ["O", 0.3147, 0.9654, 0.8337], ["O", 0.7747, 0.7793, 0.7813], ["O", 0.2369, 0.3703, 0.2378], ["Al", 0.637, 0.5978, 0.4864], ["O", 0.1134, 0.8919, 0.2404], ["O", 0.5143, 0.9796, 0.7943], ["Al", 0.1027, 0.7328, 0.732], ["O", 0.0267, 0.6548, 0.6755], ["B", 0.5084, 0.4677, 0.8405], ["O", 0.6786, 0.5536, 0.6197], ["O", 0.582, 0.7154, 0.5062], ["O", 0.6494, 0.4259, 0.3539], ["B", 0.9697, 0.0546, 0.6554], ["O", 0.5038, 0.8544, 0.2212], ["B", 0.6425, 0.199, 0.4726], ["B", 0.9855, 0.349, 0.6057], ["O", 0.2685, 0.5066, 0.524], ["O", 0.0282, 0.956, 0.6734], ["B", 0.4293, 0.0335, 0.8031], ["O", 0.7415, 0.3871, 0.2786], ["O", 0.6225, 0.3616, 0.7328], ["O", 0.7558, 0.3942, 0.6081], ["O", 0.0651, 0.3334, 0.3817], ["O", 0.4831, 0.8214, 0.566], ["O", 0.7406, 0.0315, 0.7669], ["O", 0.1565, 0.4669, 0.8208], ["O", 0.9838, 0.0251, 0.6026], ["O", 0.5144, 0.3803, 0.8757], ["B", 0.844, 0.427, 0.4519], ["O", 0.6826, 0.1264, 0.4418], ["B", 0.4978, 0.173, 0.6314], ["B", 0.5285, 0.8185, 0.358], ["O", 0.4629, 0.7033, 0.3884], ["O", 0.1488, 0.1237, 0.2443], ["B", 0.4668, 0.666, 0.8306], ["B", 0.4336, 0.3178, 0.4647], ["B", 0.5983, 0.4464, 0.3964], ["B", 0.6607, 0.4807, 0.7599], ["B", 0.5202, 0.7833, 0.2612], ["B", 0.5183, 0.9848, 0.229], ["O", 0.7999, 0.6586, 0.5145], ["O", 0.967, 0.8135, 0.3908], ["B", 0.0248, 0.3941, 0.417], ["B", 0.036, 0.9452, 0.621], ["O", 0.9746, 0.9366, 0.2958], ["O", 0.5173, 0.5532, 0.68], ["O", 0.1551, 0.6533, 0.7746], ["O", 0.315, 0.1515, 0.882], ["B", 0.7085, 0.8771, 0.6674], ["B", 0.8593, 0.38, 0.2832], ["O", 0.5792, 0.4939, 0.7954], ["B", 0.8559, 0.7276, 0.7639], ["O", 0.3002, 0.3432, 0.57], ["B", 0.637, 0.6245, 0.6517], ["O", 0.8313, 0.0066, 0.6768], ["O", 0.1015, 0.4609, 0.46], ["O", 0.0469, 0.1929, 0.6769], ["B", 0.9764, 0.5992, 0.3266], ["O", 0.2681, 0.3978, 0.6826], ["O", 0.4615, 0.1636, 0.7828], ["B", 0.1937, 0.2577, 0.692], ["O", 0.296, 0.4872, 0.349], ["B", 0.3815, 0.5157, 0.6653], ["Al", 0.876, 0.7896, 0.3328], ["B", 0.1787, 0.2499, 0.2655], ["O", 0.2301, 0.9166, 0.7164], ["O", 0.0202, 0.4559, 0.6387], ["O", 0.6046, 0.148, 0.6177], ["B", 0.0273, 0.5825, 0.6357], ["O", 0.8219, 0.052, 0.2292], ["B", 0.6329, 0.0528, 0.7647], ["O", 0.5001, 0.4219, 0.5067], ["O", 0.1054, 0.2357, 0.8276], ["O", 0.6408, 0.1037, 0.2405], ["O", 0.0846, 0.3383, 0.5784], ["O", 0.1714, 0.059, 0.8076], ["H", 0.266, 0.3618, 0.204], ["H", 0.4311, 0.0975, 0.2306], ["H", 0.2016, 0.9328, 0.2224], ["H", 0.9178, 0.0808, 0.2378], ["H", 0.1028, 0.8241, 0.8696], ["H", 0.5044, 0.0936, 0.8964], ["H", 0.8037, 0.9155, 0.8898], ["H", 0.0193, 0.9054, 0.8746]]}, "structure_after_r2scan": {"lattice_angstrom": [[11.0, 0.0, 0.0], [-5.5, 9.526, 0.0], [0.0, 0.0, 26.259]], "sites_fractional": [["Mo", 0.1474, 0.679, 0.0608], ["S", 0.8141, 0.3457, 0.0016], ["S", 0.8145, 0.3461, 0.1207], ["Mo", 0.3134, 0.0121, 0.0613], ["S", 0.9806, 0.6791, 0.0014], ["S", 0.9808, 0.6789, 0.1204], ["Mo", 0.1469, 0.1785, 0.0609], ["S", 0.8143, 0.8463, 0.0014], ["S", 0.8137, 0.8456, 0.1204], ["Mo", 0.3142, 0.5132, 0.0605], ["S", 0.9808, 0.1791, 0.0015], ["S", 0.9807, 0.179, 0.1207], ["Mo", 0.4808, 0.8459, 0.0608], ["S", 0.1471, 0.5123, 0.0012], ["S", 0.1479, 0.5128, 0.1204], ["Mo", 0.4816, 0.3466, 0.0607], ["S", 0.1472, 0.0123, 0.0016], ["S", 0.1469, 0.0119, 0.1208], ["Mo", 0.6472, 0.679, 0.0607], ["S", 0.3139, 0.3456, 0.0013], ["S", 0.3146, 0.3462, 0.1194], ["Mo", 0.8141, 0.0127, 0.061], ["S", 0.4809, 0.6796, 0.0011], ["S", 0.4807, 0.6792, 0.1203], ["Mo", 0.6478, 0.1794, 0.0612], ["S", 0.314, 0.8464, 0.0013], ["S", 0.3137, 0.845, 0.1203], ["Mo", 0.8139, 0.5124, 0.061], ["S", 0.4801, 0.1783, 0.0024], ["S", 0.4811, 0.18, 0.1205], ["Mo", 0.9808, 0.8458, 0.061], ["S", 0.6478, 0.5126, 0.0012], ["S", 0.6476, 0.513, 0.1205], ["Mo", 0.981, 0.3459, 0.061], ["S", 0.6476, 0.0131, 0.0015], ["S", 0.6472, 0.0121, 0.1205], ["O", 0.4848, 0.9058, 0.4507], ["O", 0.3869, 0.6866, 0.7963], ["B", 0.2419, 0.6008, 0.7939], ["O", 0.7337, 0.3296, 0.4758], ["O", 0.8346, 0.6308, 0.3196], ["B", 0.6192, 0.9736, 0.4279], ["O", 0.4573, 0.5296, 0.8263], ["B", 0.1787, 0.8438, 0.4771], ["O", 0.813, 0.5901, 0.7457], ["B", 0.2227, 0.3937, 0.5589], ["O", 0.8659, 0.2451, 0.606], ["Al", 0.9206, 0.131, 0.7358], ["B", 0.6012, 0.6688, 0.2857], ["O", 0.3848, 0.6048, 0.6324], ["B", 0.3686, 0.5488, 0.3884], ["O", 0.8543, 0.873, 0.8576], ["O", 0.9528, 0.5032, 0.3016], ["B", 0.2259, 0.4693, 0.4692], ["B", 0.5343, 0.7573, 0.5336], ["O", 0.4813, 0.3141, 0.4165], ["O", 0.0487, 0.638, 0.5825], ["O", 0.323, 0.221, 0.4918], ["O", 0.5122, 0.8481, 0.3244], ["O", 0.6035, 0.8771, 0.6669], ["B", 0.5837, 0.229, 0.7507], ["O", 0.6648, 0.7468, 0.332], ["B", 0.0739, 0.7638, 0.5678], ["O", 0.3374, 0.8388, 0.6495], ["B", 0.6639, 0.4206, 0.6203], ["B", 0.2492, 0.0189, 0.8503], ["O", 0.0165, 0.0562, 0.764], ["O", 0.3896, 0.0782, 0.6508], ["O", 0.1064, 0.8803, 0.5933], ["B", 0.7503, 0.8101, 0.8205], ["O", 0.7439, 0.7687, 0.6564], ["O", 0.326, 0.4818, 0.4363], ["B", 0.3296, 0.945, 0.6708], ["B", 0.7319, 0.1474, 0.2534], ["B", 0.7543, 0.2639, 0.6138], ["B", 0.1006, 0.3383, 0.8015], ["O", 0.2564, 0.1851, 0.7156], ["B", 0.1073, 0.1232, 0.8039], ["O", 0.6639, 0.9114, 0.3955], ["B", 0.438, 0.9775, 0.4794], ["O", 0.6623, 0.1699, 0.7366], ["O", 0.3575, 0.0181, 0.2283], ["O", 0.017, 0.8076, 0.7563], ["O", 0.6574, 0.5568, 0.4209], ["B", 0.4499, 0.2297, 0.8835], ["O", 0.5241, 0.1187, 0.4893], ["O", 0.5243, 0.7088, 0.2575], ["B", 0.6905, 0.5035, 0.2989], ["O", 0.616, 0.7748, 0.8304], ["O", 0.5646, 0.2125, 0.888], ["O", 0.6255, 0.5669, 0.2709], ["O", 0.0542, 0.6942, 0.3586], ["O", 0.0595, 0.7686, 0.5114], ["B", 0.0511, 0.9642, 0.2682], ["O", 0.1121, 0.8875, 0.8776], ["O", 0.1574, 0.8414, 0.4278], ["Al", 0.4521, 0.7845, 0.6317], ["O", 0.8955, 0.3836, 0.4077], ["B", 0.3778, 0.3254, 0.5285], ["O", 0.5298, 0.3081, 0.6222], ["O", 0.3048, 0.9111, 0.5004], ["B", 0.0481, 0.7874, 0.3918], ["O", 0.8391, 0.2804, 0.2641], ["O", 0.0095, 0.2989, 0.7627], ["O", 0.1474, 0.2398, 0.3153], ["B", 0.1762, 0.3544, 0.3431], ["B", 0.9182, 0.6529, 0.4948], ["Al", 0.1432, 0.0045, 0.7348], ["O", 0.9274, 0.5615, 0.4638], ["O", 0.3252, 0.9554, 0.8313], ["O", 0.7881, 0.7777, 0.7752], ["O", 0.2511, 0.3455, 0.2381], ["Al", 0.6462, 0.5926, 0.4836], ["O", 0.0869, 0.8627, 0.262], ["O", 0.5356, 0.9852, 0.7962], ["Al", 0.1189, 0.7353, 0.729], ["O", 0.0406, 0.6619, 0.6723], ["B", 0.5232, 0.4563, 0.837], ["O", 0.6955, 0.5567, 0.6221], ["O", 0.5828, 0.7019, 0.5043], ["O", 0.6084, 0.4245, 0.343], ["B", 0.9871, 0.0569, 0.6553], ["O", 0.4498, 0.8714, 0.2404], ["B", 0.6576, 0.1862, 0.4684], ["B", 0.0046, 0.3508, 0.6084], ["O", 0.2603, 0.4896, 0.5202], ["O", 0.0489, 0.9616, 0.6719], ["B", 0.4424, 0.0305, 0.8029], ["O", 0.7226, 0.416, 0.2688], ["O", 0.6283, 0.3623, 0.7334], ["O", 0.7748, 0.3981, 0.6137], ["O", 0.0655, 0.346, 0.3695], ["O", 0.4954, 0.8192, 0.564], ["O", 0.7603, 0.0365, 0.7672], ["O", 0.1816, 0.473, 0.8181], ["O", 0.9975, 0.0275, 0.6018], ["O", 0.4703, 0.361, 0.8749], ["B", 0.8511, 0.4233, 0.4493], ["O", 0.7069, 0.1135, 0.4422], ["B", 0.5125, 0.1761, 0.6307], ["B", 0.5718, 0.7979, 0.3611], ["O", 0.4732, 0.6796, 0.3905], ["O", 0.1372, 0.0959, 0.2468], ["B", 0.4869, 0.663, 0.8167], ["B", 0.442, 0.3083, 0.4638], ["B", 0.5887, 0.4397, 0.3916], ["B", 0.6897, 0.479, 0.7635], ["B", 0.4989, 0.8128, 0.2745], ["B", 0.4728, 0.0047, 0.2382], ["O", 0.8093, 0.6581, 0.5124], ["O", 0.952, 0.8282, 0.392], ["B", 0.0236, 0.3916, 0.4091], ["B", 0.0528, 0.9495, 0.6193], ["O", 0.9316, 0.9322, 0.2938], ["O", 0.5334, 0.5551, 0.6826], ["O", 0.1662, 0.6495, 0.7704], ["O", 0.3145, 0.121, 0.8879], ["B", 0.7253, 0.8807, 0.6679], ["B", 0.8337, 0.3985, 0.2771], ["O", 0.6431, 0.4843, 0.8107], ["B", 0.8734, 0.7281, 0.7601], ["O", 0.3171, 0.3457, 0.5686], ["B", 0.6535, 0.6267, 0.6545], ["O", 0.8494, 0.009, 0.6773], ["O", 0.0941, 0.437, 0.4551], ["O", 0.0648, 0.1953, 0.6767], ["B", 0.95, 0.6111, 0.3251], ["O", 0.2833, 0.4023, 0.683], ["O", 0.4696, 0.1584, 0.7818], ["B", 0.2112, 0.2617, 0.6923], ["O", 0.3075, 0.4719, 0.3457], ["B", 0.3993, 0.519, 0.6661], ["Al", 0.8477, 0.7976, 0.3376], ["B", 0.1788, 0.2266, 0.2658], ["O", 0.2478, 0.9193, 0.7145], ["O", 0.0463, 0.467, 0.6371], ["O", 0.6214, 0.1514, 0.6204], ["B", 0.0426, 0.588, 0.6333], ["O", 0.7531, 0.0357, 0.2525], ["B", 0.6536, 0.0599, 0.7666], ["O", 0.5129, 0.4161, 0.5046], ["O", 0.1269, 0.2396, 0.8275], ["O", 0.5996, 0.1249, 0.2432], ["O", 0.0983, 0.3303, 0.5817], ["O", 0.1873, 0.0572, 0.8083], ["H", 0.2698, 0.3319, 0.2032], ["H", 0.3784, 0.1142, 0.2274], ["H", 0.1799, 0.8999, 0.2469], ["H", 0.8415, 0.0496, 0.2654], ["H", 0.1087, 0.8002, 0.8691], ["H", 0.5399, 0.1202, 0.9], ["H", 0.8182, 0.8884, 0.889], ["H", 0.0203, 0.8788, 0.8691]]}, "definitions": "The barrier for holes is the channel's valence edge less the insulator's, and that for electrons is the insulator's conduction edge less the channel's. By our own rule, the glass's valence edge passes over one filled level for every 20 anions, which in oxides usually puts it 0.2 to 0.7 eV under the highest, and with nitrogen can put it further. Its conduction edge passes over up to as many empty levels that are spread over fewer than ten atoms.", "run_times": ["r²SCAN and HSE06 on the channel in our DFT code, 2 runs (3 to 12 atoms): 8 to 30 s each on 16 vCPUs (AMD EPYC, Intel Xeon).", "melt, quench and vibrations of the glass with PET-MAD, 6 runs (130 atoms): 1,109 to 1,446 s each on 4 vCPUs (Intel Xeon).", "r²SCAN relaxation of the glass in our DFT code, 6 runs (130 atoms): 233 to 2,054 s each on 16 vCPUs (AMD EPYC, Intel Xeon).", "levels of the glass in our DFT code, once with HSE06 and twice with dielectric-dependent PBE0, 6 runs (130 atoms): 219 to 491 s each on 16 vCPUs (AMD EPYC, Intel Xeon).", "melt and quench of the film with PET-MAD, 16 runs (157 atoms): 1,131 to 3,409 s each on 4 vCPUs (AMD EPYC, Intel Xeon).", "relaxation of the sheet on the film with PET-MAD and D3, 16 runs (193 atoms): 556 to 1,298 s each on 4 vCPUs (AMD EPYC).", "r²SCAN+rVV10 relaxation of the stack in our DFT code, 16 runs (193 atoms): 62 to 158 s each on 16 vCPUs (AMD EPYC, Intel Xeon)."]}